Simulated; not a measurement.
{"formula": "Sc3IrZn", "space_group": "Cmcm", "property": "optical response and colour of a metal", "method": {"name": "r²SCAN", "program": "dft", "known_error": "In our tests on 21 metals, its reflectance near 633 nm missed the measured one by 4 percentage points in the median, but by 19 to 28 in copper, TiN and AuAl₂, and in an earlier test by 38 in VN."}, "notes": ["The spectrum is that of independent particles, without local fields or spin–orbit coupling. The free electrons' damping isn't calculated, but taken as 0.1 eV. The transitions between bands are smeared by 0.1 eV, and their lifetimes, which would smooth peaks and dips, are left out.", "A reflectance is a flat surface's at normal incidence, and the colour is that of its mirror reflection in daylight. They and ε are means over polarisations. The film is free-standing and has that mean ε, and the sunlight is AM1.5G. The sphere is far smaller than the wavelength, and a value for a range is a mean over photon energy. The dip is the lowest clear local minimum from 390 to 750 nm, and its place is only rough.", "The lowest plasmon is taken as the first energy at which ε₁ rises through zero with an ε₂ under 2, or under 5 if that zero is sharp. The strongest peak of energy loss can lie far higher. Over 8 eV ε₁ often grazes zero, so the plasmon can be many eV wide, and another zero could have counted. Its energy hasn't been tested against measurement."], "values": {"unscreened_plasma_energy_of_free_electrons_eV": 2.44, "least_unscreened_plasma_energy_over_polarisations_eV": 1.81, "polarisation_of_plasmon_and_onset": "along c", "lowest_plasmon_eV": 13.34, "interband_onset_eV": null, "reflectance_percent": {"450 nm": 35, "550 nm": 42, "633 nm": 54, "650 nm": 55}, "permittivity_at_633_nm": {"ε1": -3.7, "ε2": 13}, "dip_in_reflectance": {"wavelength_nm": 420, "reflectance_percent": 34}, "interband_ε2": {"0.5 eV": 76, "0.75 eV": 56, "1 eV": 38, "1.25 eV": 30, "1.5 eV": 21, "2 eV": 12, "3 eV": 8.6, "5 eV": 11}, "plasmonic_quality_−ε1/ε2_at_633_nm": 0.29, "colour_CIELAB": {"L*": 72, "a*": 7, "b*": 10, "C*": 13}, "sunlight_absorbed_by_an_opaque_piece_percent": 45, "daylight_through_a_10_nm_film_percent": 41, "width_of_hyperbolic_range_eV": 0.0, "absorption_of_a_small_sphere_in_water_um2_per_um3": {"400 to 700 nm": 21, "700 to 1350 nm": 5.8}, "mean_interband_ε2_from_800_to_2500_nm": 42}, "structure": {"cell": {"a": 4.616, "b": 17.946, "c": 4.627}, "sites": [["Sc", "4c", 0, 0.071, 0.25], ["Sc", "4c", 0, 0.2497, 0.25], ["Sc", "4c", 0, 0.4275, 0.25], ["Ir", "4c", 0, 0.8425, 0.25], ["Zn", "4c", 0, 0.6599, 0.25]], "relaxed_in": "r²SCAN", "starting_structure": "a calculated one from the Alexandria database"}, "ground_state": {"method": "r²SCAN", "program": "dft", "energy_above_hull_meV_per_atom": 73, "magnetic_order": "none"}, "notes_on_the_results": {"notes": ["The free electrons' plasma energy is 2.44 eV (2.5 along a, 1.8 along b and 2.9 along c). The plasmon is given for light polarised along c, where the crystal conducts best. That polarisation's ε₁ first rises through zero at 0.44 eV, but with an ε₂ of 72 that is too damped to count as a plasmon. The lowest zero that is sharp, or has little loss, is the plasmon at 13.34 eV.", "Up to 8 eV, the mean ε₂ of the transitions between bands has a local peak of 13 at 3.6 eV. For light polarised along c, the ε₂ of the transitions between bands is already over 1 at 0.3 eV, the lowest energy that is looked at, so no onset is given. A clear window, in which it stays under 1 just above the plasmon, is looked for only where the plasmon lies under 5 eV.", "Between 0.5 and 5 eV, a small sphere of it in water absorbs with its most prominent peak at 2.28 eV, where its cross-section for each volume is 24 μm² per μm³ and ε is −0.92 + 7.5i for the polarisation that absorbs most. By 5 eV that cross-section has risen further, to 46. The sphere's plasmon needs ε₁ near −3.5 and a small ε₂.", "From 4.08 eV to 4.93 eV, ε₁ is negative for one polarisation and positive for another, and that is the widest of several such stretches. But to count as hyperbolic it has to be larger in size than ε₂ in both, and no such range is 0.05 eV wide. Within that stretch it comes nearest at 4.52 eV, where ε is −0.99 + 11i along a, 2.1 + 10i along b and −1.2 + 10i along c."]}, "run_times": {"this_property": ["r²SCAN single point with independent-particle optics (10 atoms, 320 k-points, 160-point k-mesh for the optics, 160 bands, k·p interpolation between the k-points): 4.4 min on 4 vCPUs (Intel Xeon)."]}}